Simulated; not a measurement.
{"formula": "SrWON2", "space_group": "Pca2_1", "property": "spin–orbit splittings at the band edges", "method": {"name": "r²SCAN with spin–orbit coupling", "program": "dft", "known_error": "In our tests on 11 semiconductors with no atom heavier than tellurium, r²SCAN's split-off energies were typically 5% under the measured ones (in Carrier and Wei, arXiv:cond-mat/0403409), while its gaps are usually too narrow, and its spin splittings have had only one test against measurement (Sakano et al., arXiv:1205.3005)."}, "notes": ["The bands, and so the gap, were made self-consistent with spin–orbit coupling, with no atom moved.", "Coordinates of k are in the reciprocal axes of the conventional cell.", "The remaining notes are on the crystal's structure and ground state.", "The gap in r²SCAN is typically 20 to 30% too narrow, by our tests."], "values": {"r²SCAN_gap_without_the_coupling_eV": 1.34, "r²SCAN_gap_with_the_coupling_eV": 1.31, "valence_top_at": "Γ", "conduction_bottom_at": "near k = (0, 0.08, 0)", "valence_spin_splitting_meV": 0, "valence_spin_splitting_coefficient_α_eV_Å": "under 0.05", "conduction_spin_splitting_meV": 66, "conduction_spin_splitting_coefficient_α_eV_Å": 0.41}, "structure": {"cell": {"a": 5.558, "b": 5.577, "c": 8.393}, "sites": [["Sr", "4a", 0.2424, 0.2456, 0], ["W", "4a", 0.2363, 0.7381, 0.2396], ["O", "4a", 0.0441, 0.032, 0.2762], ["N", "4a", 0.0088, 0.4811, 0.7685], ["N", "4a", 0.2477, 0.7599, 0.0267]], "relaxed_in": "r²SCAN", "starting_structure": "a calculated one from the Open Quantum Materials Database"}, "ground_state": {"method": "r²SCAN", "program": "dft", "energy_above_hull_meV_per_atom": 6, "magnetic_order": "none"}, "notes_on_the_results": {"notes": ["Without the coupling, neither edge is a threefold level that lies clear of the other bands, so no split-off energy is given.", "Spins at the valence edge: the band's two branches lie within 1 meV of each other. Near Γ they have no splitting that is linear in k, or one with a coefficient under 0.05 eV Å. The fit gives about 0.042, which is too small to be resolved here.", "Spins at the conduction edge: the band's two branches lie 66 meV apart. The edge lies 0.094 Å⁻¹ from Γ, where time reversal makes them meet, and 13 meV lower than the band there. Near Γ they part by 2αk, with a linear coefficient α of 0.41 eV Å along [0 1 0], 0.36 along [1 0 0], and next to nothing at right angles to both. The spins turn the opposite way to k as k goes round the point, in Dresselhaus's pattern. Their component along any one axis makes up at most 60% of their squared length, with each direction of k weighted by its splitting squared. But the spin–orbit field that splits the branches keeps less to one axis than the spins do, since they follow it more fully along some axes than along others. The field's share, which is the largest α² over the sum of α² along α's three principal axes, is 56%, and counts as the overall share. Rashba's pattern makes up 1% of the spins' squared length, with the same weights.", "The remaining notes are on the crystal's structure and ground state.", "The crystal lies 6 meV per atom above another structure of this formula, one from OQMD in space group P1."]}, "run_times": {"this_property": ["r²SCAN+SOC single point with band energies (20 atoms, 36 k-points, with a search for the band edges over many further k-points): 95 s on 16 vCPUs (AMD EPYC)."]}}